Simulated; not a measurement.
{"formula": "HgPuRuO6", "space_group": "C2/c", "property": "electric field gradients and quadrupole couplings", "method": {"name": "r²SCAN+U (U = 1 eV on Pu)", "program": "dft", "known_error": "These runs use the DFT code's usual PAW data, as the ground state did."}, "notes": ["The gradients are for atoms at rest. Vzz is the tensor's principal value of largest size. A coupling is the size of eQVzz/h, for the isotope's tabulated quadrupole moment Q (Stone, IAEA, INDC(NDS)-0833, 2021). A site's number counts its element's sites in the structure's order.", "Spin–orbit coupling is left out, which can move the gradients at and beside Hg and Pu. In our tests it moved some heavy elements' by next to nothing, and Bi's in Bi₂Se₃ by over half.", "We haven't compared a gradient at Hg with measurement, so the known error doesn't cover it.", "The gradients are those of the magnetic state, whose order, uneven filling of the orbitals or slight distortion can give a site a gradient or an asymmetry that the structure's symmetry forbids. Where it makes a site's atoms differ, the largest is given. An NQR line leaves out the hyperfine field of that order, which would split it.", "The gradient at Ru depends on how its open d shell is filled, which spin–orbit coupling, left out here, can change. In our tests on four salts of Fe with nearly degenerate d orbitals, the splittings were mostly 1.6 to 3 times too large.", "The remaining notes are on the crystal's structure and ground state.", "The magnetic orders were compared without spin–orbit coupling, which is strong on Ru, and can change which is lowest.", "r²SCAN+U can choose the wrong magnetic order, or give one to a crystal that really has none."], "caution": "Some of these results are doubtful; see the notes after them.", "structure": {"cell": {"a": 5.588, "b": 9.274, "c": 9.709, "beta": 92.98}, "sites": [["Hg", "4a", 0, 0, 0], ["Pu", "4e", 0, 0.3606, 0.25], ["Ru", "4e", 0, 0.6961, 0.25], ["O", "8f", 0.1194, 0.4599, 0.6406], ["O", "8f", 0.1515, 0.1571, 0.6347], ["O", "8f", 0.1971, 0.2068, 0.1426]], "relaxed_in": "r²SCAN+U (U = 1 eV on Pu)", "starting_structure": "a calculated one from the Alexandria database"}, "values": {"sites": {"Hg": {"Vzz_1e21_V_per_m2": -37.9, "asymmetry": 0.27, "Vzz_axis": "towards a neighbouring O", "isotope": "201Hg", "quadrupole_coupling_size_MHz": 355, "highest_NQR_line_MHz": 179}, "Pu": {"Vzz_1e21_V_per_m2": null}, "Ru": {"Vzz_1e21_V_per_m2": -2.2, "asymmetry": 0.29, "isotope": "101Ru", "quadrupole_coupling_size_MHz": 24.4, "highest_NQR_line_MHz": 7.21}, "O1": {"Vzz_1e21_V_per_m2": 5.89, "asymmetry": 0.82, "isotope": "17O", "quadrupole_coupling_size_MHz": 3.65, "highest_NQR_line_MHz": 0.994}, "O2": {"Vzz_1e21_V_per_m2": 8.55, "asymmetry": 0.95, "isotope": "17O", "quadrupole_coupling_size_MHz": 5.29, "highest_NQR_line_MHz": 1.41}, "O3": {"Vzz_1e21_V_per_m2": -5.99, "asymmetry": 0.71, "isotope": "17O", "quadrupole_coupling_size_MHz": 3.71, "highest_NQR_line_MHz": 1.03}}}, "ground_state": {"method": "r²SCAN+U", "program": "dft", "energy_above_hull_meV_per_atom": 132, "magnetic_order": "antiferromagnetic"}, "notes_on_the_results": {"notes": ["In 10²¹ V/m², Vzz comes out as +36.6 (asymmetry 0.06) at Pu. That isn't given as a value, since the f shell may be partly filled, and this calculation can't be relied on for which of its orbitals are filled.", "Where the asymmetry is near 1, Vzz's sign and axis say little.", "The remaining notes are on the crystal's structure and ground state.", "The crystal's relaxation began in space group P-31c with 18 atoms in the primitive cell, and didn't keep that symmetry.", "The ground state's moments on plutonium are the spins alone, without the orbital moments that spin–orbit coupling brings. The real moments on plutonium, and their order, may be quite different, or they may vanish.", "The electrons with a U may settle in several states, and this is the lowest that a search found in this cell.", "The ground state's band edges weren't searched for again with spin–orbit coupling, so its gap with that may be too wide.", "The crystal has moments on Ru, which has no U, and in our tests on such compounds the gap in r²SCAN+U was typically a third of HSE06's."]}, "run_times": {"this_property": ["r²SCAN+U single point with electric field gradients (36 atoms, 84 k-points, spin-polarised): 54 s on 16 vCPUs (Intel Xeon)."]}}